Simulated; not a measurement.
{"formula": "CaUO4", "space_group": "R-3m", "property": "electronic permittivity and Born charges", "method": {"name": "HSE06 perturbation theory, with the ions held, on the structure from r²SCAN", "program": "dft", "known_error": "In our tests of HSE06 on 19 crystals without moments, the electronic permittivity was typically 2% from the measured one, and at worst 35% too low, but no tested crystal had Pa or a heavier actinide."}, "notes": ["The indices and the reflectance, at normal incidence, hold well below the gap and above the vibrations, and the polarisability is by Clausius and Mossotti's relation. A single permittivity is a mean over directions, and the single index and the reflectance follow from the mean electronic permittivity. The principal indices are listed lowest first, and the birefringence is their spread.", "Tensors have x along a and y in the plane of a and b, and a Born tensor is that of the atom at its site's listed position, with a row for each direction of the field. An element's sites are numbered in the structure's order.", "The structure's stability wasn't tested in HSE06.", "The values leave out spin–orbit coupling.", "The remaining notes are on the crystal's structure and ground state.", "Where empty 5f levels set the gap, that in r²SCAN can be far narrower than a hybrid functional's, and we haven't tested it against measurement.", "With spin–orbit coupling a gap in r²SCAN is usually too narrow, so it needn't be nearer the real one than the gap without."], "values": {"electronic_permittivity": 4.89, "refractive_index": 2.21, "principal_refractive_indices": [2.099, 2.267, 2.267], "birefringence": 0.167, "reflectance_below_the_gap": 0.142, "electronic_polarisability_Å3_per_formula_unit": 10.3, "electronic_permittivity_tensor": [[5.14, 0, 0], [0, 5.14, 0], [0, 0, 4.41]], "born_charges_e": [{"site": "Ca", "mean": 2.63, "tensor": [[2.21, 0, 0], [0, 2.21, 0], [0, 0, 3.49]]}, {"site": "U", "mean": 6.81, "tensor": [[7.22, 0, 0], [0, 7.22, 0], [0, 0, 5.99]]}, {"site": "O1", "mean": -2.6, "tensor": [[-3.38, 0, 0], [0, -3.38, 0], [0, 0, -1.05]]}, {"site": "O2", "mean": -2.12, "tensor": [[-1.34, 0, 0], [0, -1.34, 0], [0, 0, -3.69]]}]}, "structure": {"cell": {"a": 3.874, "c": 17.617}, "sites": [["Ca", "3a", 0, 0, 0], ["U", "3b", 0, 0, 0.5], ["O", "6c", 0, 0, 0.137], ["O", "6c", 0, 0, 0.3884]], "relaxed_in": "r²SCAN", "starting_structure": "a calculated one from the Materials Project"}, "ground_state": {"method": "r²SCAN", "program": "dft", "energy_above_hull_meV_per_atom": 0, "magnetic_order": "none"}, "run_times": {"this_property": ["HSE06 single point (6 atoms, 64 k-points): 15 s on 16 vCPUs (AMD EPYC).", "HSE06 DFPT permittivity and Born charges with their ground state (6 atoms, 64 k-points, 256-point k-mesh for the field's response in a reduced basis, 2,560-point k-mesh for the sum of the electric susceptibility, 3×3×3 k-mesh for the exact exchange in that response): 11 min on 16 vCPUs (AMD EPYC).", "Together these used 3.1 vCPU-hours."]}}